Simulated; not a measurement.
{"formula": "Mn3Co4Al", "space_group": "I4/mmm", "property": "shifts of the vibrations at Γ with pressure", "method": {"name": "harmonic modes at Γ, from force constants by displacements in r²SCAN, in cells with 2% less and more volume, with the shape and atoms relaxed, in the same magnetic order", "program": "The DFT code, with our own scripts for the modes and their slopes", "known_error": "In our only test on a metal, Sb, the slope was nearly twice the measured one, while in 14 insulators without moments, half of 62 measured slopes, all under 10 cm⁻¹ per GPa, were met within 0.4."}, "notes": ["A Grüneisen parameter is −d ln ν/d ln V, and a slope is that times the frequency over the bulk modulus, both at zero pressure and 0 K.", "In our tests on 20 non-magnetic metals in r²SCAN, 1.5 times the k-points along each axis changed the highest line's Grüneisen parameter by 3% or less in 18, and by 10 and 14% in the other two.", "In our tests, two codes' Grüneisen parameters differed by up to 0.15 for lines above 170 cm⁻¹, and mostly by up to 0.4 for those from 90 to 150, and none under 90 was compared.", "The k-points can move a metal's low modes far: in our tests a denser mesh raised one by half in one metal, and made a large imaginary one real in another.", "The remaining notes are on the crystal's structure and ground state.", "r²SCAN puts the magnetic metals Cr, Fe and Co too low in energy beside many of their compounds, so one that has been made can seem unstable, most of all where that element is among its competing phases.", "r²SCAN can give a metal moments that are too large, or that the real one lacks, and can choose the wrong order.", "r²SCAN's large moments on Mn made several metals' volumes over 5% too large in our tests."], "caution": "Some of these results are doubtful; see the notes after them.", "values": {"highest_mode_slope_cm-1_per_GPa": 3.2, "highest_mode_gruneisen_parameter": 1.8, "least_gruneisen_parameter_of_modes_from_50_cm-1": 1.35, "modes": [{"frequency_cm-1": 211, "symmetry": "Eg", "allowed_in": "Raman", "gruneisen_parameter": 1.35, "slope_cm-1_per_GPa": 1.4, "kinetic_energy_and_motion": "Co 77%, Mn 23%"}, {"frequency_cm-1": 211, "symmetry": "Eu", "allowed_in": "infrared", "gruneisen_parameter": 1.52, "slope_cm-1_per_GPa": 1.6, "kinetic_energy_and_motion": "Co 48%, Mn 48%"}, {"frequency_cm-1": 215, "symmetry": "Eg", "allowed_in": "Raman", "gruneisen_parameter": 1.48, "slope_cm-1_per_GPa": 1.6, "kinetic_energy_and_motion": "Co 84%, Mn 16%"}, {"frequency_cm-1": 227, "symmetry": "A1g", "allowed_in": "Raman", "gruneisen_parameter": 2.13, "slope_cm-1_per_GPa": 2.4, "kinetic_energy_and_motion": "Co 91%"}, {"frequency_cm-1": 239, "symmetry": "Eu", "allowed_in": "infrared", "gruneisen_parameter": 1.52, "slope_cm-1_per_GPa": 1.8, "kinetic_energy_and_motion": "Mn 53%, Co 29%, Al 18%"}, {"frequency_cm-1": 242, "symmetry": "B1g", "allowed_in": "Raman", "gruneisen_parameter": 1.64, "slope_cm-1_per_GPa": 2.0, "kinetic_energy_and_motion": "Co 100%"}, {"frequency_cm-1": 244, "symmetry": "A1g", "allowed_in": "Raman", "gruneisen_parameter": 1.72, "slope_cm-1_per_GPa": 2.1, "kinetic_energy_and_motion": "Mn 91%"}, {"frequency_cm-1": 256, "symmetry": "A2u", "allowed_in": "infrared", "gruneisen_parameter": 1.76, "slope_cm-1_per_GPa": 2.2, "kinetic_energy_and_motion": "Mn 79%"}, {"frequency_cm-1": 258, "symmetry": "B2u", "allowed_in": "neither Raman nor infrared", "gruneisen_parameter": 1.56, "slope_cm-1_per_GPa": 2.0, "kinetic_energy_and_motion": "Co 100%"}, {"frequency_cm-1": 275, "symmetry": "Eu", "allowed_in": "infrared", "gruneisen_parameter": 1.82, "slope_cm-1_per_GPa": 2.5, "kinetic_energy_and_motion": "Mn 57%, Co 43%"}, {"frequency_cm-1": 301, "symmetry": "A2u", "allowed_in": "infrared", "gruneisen_parameter": 1.55, "slope_cm-1_per_GPa": 2.3, "kinetic_energy_and_motion": "Mn 61%, Co 30%"}, {"frequency_cm-1": 312, "symmetry": "Eg", "allowed_in": "Raman", "gruneisen_parameter": 1.87, "slope_cm-1_per_GPa": 2.9, "kinetic_energy_and_motion": "Mn 62%, Co 38%"}, {"frequency_cm-1": 354, "symmetry": "Eu", "allowed_in": "infrared", "gruneisen_parameter": 1.82, "slope_cm-1_per_GPa": 3.2, "kinetic_energy_and_motion": "Al 72%, Co 24%"}, {"frequency_cm-1": 356, "symmetry": "A2u", "allowed_in": "infrared", "gruneisen_parameter": 1.8, "slope_cm-1_per_GPa": 3.2, "kinetic_energy_and_motion": "Al 76%, Mn 22%"}], "bulk_modulus_GPa": 201, "percent_change_of_axes_for_1_percent_of_volume": {"a": 0.32, "c": 0.35}}, "structure": {"cell": {"a": 4, "c": 11.385}, "sites": [["Mn", "2a", 0, 0, 0], ["Mn", "4e", 0, 0, 0.2507], ["Co", "8g", 0, 0.5, 0.1279], ["Al", "2b", 0, 0, 0.5]], "relaxed_in": "r²SCAN", "starting_structure": "a calculated one from the Alexandria database"}, "ground_state": {"method": "r²SCAN", "program": "dft", "energy_above_hull_meV_per_atom": 45, "magnetic_order": "ferromagnetic"}, "notes_on_the_results": {"notes": ["If it's really a metal, free electrons largely hide the infrared lines.", "A separate calculation of its harmonic spectrum, by frozen waves, found no imaginary mode at its own wavevectors."]}, "run_times": {"this_property": ["r²SCAN relaxation in a fixed cell, 5 runs (8 atoms, 864 k-points, spin-polarised): from 11 s (1 step) to 19 s (4 steps) on 16 vCPUs (AMD EPYC), summing to 74 s.", "r²SCAN finite-difference Γ-point phonons with their ground state, 3 runs (8 atoms, 864 k-points, spin-polarised): 4.2 to 7.3 min each on 16 vCPUs, summing to 17 min.", "Together these used 4.9 vCPU-hours."]}}